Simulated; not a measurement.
{"material": "Ti(0001) on KCl(110) (rock salt structure)", "family": "metal films on oxides and halides", "design": {"metal": "Ti(0001)", "substrate": "KCl(110)"}, "interface": "Ti(0001) on KCl(110) (rock salt structure)", "metal_structure": "hcp", "model": "A clean film on a clean face, at 0 K. It is strained to a common cell with at least six of its atoms to a layer, and never to a smaller one or a multiple of that, even where the two lattices match, so it usually meets the face at many different sites. The work of adhesion is the work to part them, or twice the metal's surface energy if that is less. The contact angle follows from it by the Young–Dupré equation.", "method": "r²SCAN+rVV10 with PAW at 450 eV, in the DFT code. The learned potential PET-MAD searched for the face's reconstruction and the film's placing, and DFT relaxed the lowest that it found, with the ceramic's lower half held and the film's outer layers rigid. There is no dipole correction. Each material's crystal and surface energy, and an insulator's band edges, were calculated once beforehand, and aren't among this design's timed runs.", "check_against_measurements": {"summary": "The work of adhesion was compared with published wetting, mostly read at second hand (Harding 1970, Ogino 1973, Li 1992, Gladkikh 2015, and others). Nearly all is of liquid drops, whose works were divided by 0.78, the median ratio of the liquids' measured tensions to the calculated surface energies. On 46 pairs, changes were 0.73 J/m² off, against 0.84 for predicting none, but changes of substrate alone were no better than predicting none, and Fe, Co and Ni on silica came out about 1 J/m² too low. So the least change is supported only for a change of metal. A single contact angle, fitted to all pairs, does better, at 0.60. Pairs that reacted in the laboratory were left out, though some are allowed here, such as Ti on MgO. The angle was not scored, and the height and the barrier are unchecked. Three pairs that were found later, on Y₂O₃ and BaTiO₃, were missed by 0.4 to 0.6 J/m², and leave those figures nearly as they are. Only 16 of the listed crystals were compared, so the rest are unchecked, as are films of Sb, Bi and compounds.", "properties": {"work of adhesion": {"bar": "missed, with an error in a change of 0.73 J/m² where at most 0.45 was allowed, and 73% of signs right where 80% were needed", "least_change_taken_as_resolved": "0.8 J/m²"}}, "failed": {"a work of adhesion's change between two substrates": "an error in a change of 0.68 J/m², against a bar of 0.45 and 0.60 for predicting no change"}}, "work_of_adhesion_J_per_m2": 0.75, "work_to_part_J_per_m2": 0.75, "work_to_part_before_sides_relax_J_per_m2": 1.0, "work_to_part_by_PET_MAD_J_per_m2": 0.52, "given_back_as_sides_relax_J_per_m2": {"film": 0.11, "ceramic": 0.14}, "contact_angle_degrees": 133, "metal_surface_energy_J_per_m2": 2.4, "ceramic_surface_energy_mean_of_both_faces_J_per_m2": 0.36, "first_layer_above_highest_ceramic_atom_angstrom": 1.98, "first_layer_to_nearest_ceramic_atom": {"Ti–K": {"least_angstrom": 3.4, "mean_angstrom": 3.87, "film_atoms": 15, "film_atoms_near_the_least": 5, "near_means_within_angstrom": 0.35}, "Ti–Cl": {"least_angstrom": 2.5, "mean_angstrom": 3.5, "film_atoms": 15, "film_atoms_near_the_least": 6, "near_means_within_angstrom": 0.35}}, "in_the_top_angstrom_of_a_cell_of_the_bare_face": "1 Cl and 1 K", "area_angstrom2": 110.0, "film_principal_strains": [0.0038, -0.0164], "angle_as_laid_between_film_shortest_in_plane_bond_and_face_shortest_repeat_degrees": 25.2, "k_mesh": [4, 2, 1], "electron_barrier_with_HSE06_edges_eV": 1.31, "ceramic_HSE06_gap_on_its_mesh_eV": 6.6, "barrier_range_over_the_middle_atoms_eV": 0.56, "barrier_definition": "The bulk's HSE06 conduction edge, lined up on the electrostatic potential at the slab's middle atoms, less the slab's r²SCAN+rVV10 Fermi level. The range is the span of those atoms' line-ups. That span is between single sites of a thin, relaxed slab, and isn't the mean's error. In 173 test designs the innermost atoms alone moved the mean by at most about 0.25 eV.", "bulk_HSE06_and_r2SCAN_edges_seconds_on_16_CPUs": 6, "structure_relaxed_by_PET_MAD": {"cell_angstrom": [[4.409, 6.235, 0.0], [-13.227, 6.235, 0.0], [0.0, 0.0, 27.686]], "elements": ["K", "K", "K", "K", "Cl", "Cl", "Cl", "Cl", "K", "K", "K", "K", "Cl", "Cl", "Cl", "Cl", "K", "K", "K", "K", "Cl", "Cl", "Cl", "Cl", "K", "K", "K", "K", "Cl", "Cl", "Cl", "Cl", "Ti", "Ti", "Ti", "Ti", "Ti", "Ti", "Ti", "Ti", "Ti", "Ti", "Ti", "Ti", "Ti", "Ti", "Ti", "Ti", "Ti", "Ti", "Ti", "Ti", "Ti", "Ti", "Ti", "Ti", "Ti", "Ti", "Ti", "Ti", "Ti", "Ti", "Ti", "Ti", "Ti", "Ti", "Ti", "Ti", "Ti", "Ti", "Ti", "Ti", "Ti", "Ti", "Ti", "Ti", "Ti", "Ti", "Ti", "Ti", "Ti", "Ti", "Ti", "Ti", "Ti", "Ti", "Ti", "Ti", "Ti", "Ti", "Ti", "Ti"], "positions_angstrom": [[-6.615, 9.35, 5.544], [-2.206, 9.35, 5.544], [-11.024, 9.35, 5.544], [-2.206, 3.114, 5.544], [-6.611, 6.231, 5.5], [-2.202, 6.231, 5.5], [-11.02, 6.231, 5.5], [2.207, 6.231, 5.5], [-8.818, 6.235, 7.645], [-4.409, 6.235, 7.645], [0.0, 0.0, 7.645], [0.0, 6.235, 7.645], [-8.818, 9.353, 7.645], [-4.409, 9.353, 7.645], [-0.0, 3.118, 7.645], [-4.409, 3.118, 7.645], [-6.578, 9.309, 9.81], [-6.65, 3.05, 9.953], [2.165, 3.14, 9.905], [-2.204, 3.095, 9.927], [-6.693, 6.194, 9.892], [-2.223, 6.195, 9.878], [-10.987, 6.217, 9.898], [2.27, 6.218, 9.918], [-8.828, 5.987, 12.081], [-4.474, 6.069, 11.997], [-13.109, 6.369, 12.073], [0.002, 6.224, 12.014], [-9.532, 9.786, 13.184], [-4.669, 9.117, 12.195], [0.065, 3.183, 12.182], [-4.449, 3.027, 12.174], [-13.409, 15.423, 14.695], [-13.788, 18.318, 15.373], [-10.778, 14.105, 15.279], [-11.036, 17.07, 15.317], [-11.258, 19.965, 15.299], [-8.186, 12.914, 15.429], [-8.579, 15.762, 14.713], [-8.809, 18.694, 15.398], [-5.53, 11.642, 15.34], [-5.792, 14.53, 15.161], [-6.106, 17.46, 15.191], [-2.722, 10.468, 15.305], [-2.993, 13.317, 15.349], [-3.339, 16.235, 15.089], [-0.701, 15.077, 14.706], [-12.481, 14.102, 17.403], [-12.765, 16.908, 17.422], [-9.901, 12.765, 17.514], [-10.026, 15.677, 17.399], [-10.469, 18.604, 17.561], [-7.175, 11.543, 17.513], [-7.443, 14.538, 17.403], [-7.772, 17.317, 17.425], [-4.496, 10.271, 17.41], [-4.828, 13.243, 17.46], [-5.042, 16.112, 17.351], [-15.018, 15.296, 17.409], [-2.199, 11.969, 17.578], [-2.373, 14.934, 17.369], [-13.068, 19.926, 17.389], [-13.387, 15.373, 19.873], [-13.681, 18.283, 19.873], [-10.742, 14.126, 19.873], [-11.036, 17.036, 19.873], [-11.33, 19.946, 19.873], [-8.096, 12.879, 19.873], [-8.39, 15.789, 19.873], [-8.684, 18.699, 19.873], [-5.451, 11.632, 19.873], [-5.745, 14.542, 19.873], [-6.039, 17.452, 19.873], [-2.806, 10.385, 19.873], [-3.1, 13.295, 19.873], [-3.394, 16.205, 19.873], [-0.748, 14.958, 19.873], [-12.407, 13.988, 22.186], [-12.701, 16.898, 22.186], [-9.762, 12.741, 22.186], [-10.056, 15.65, 22.186], [-10.35, 18.56, 22.186], [-7.117, 11.494, 22.186], [-7.411, 14.403, 22.186], [-7.705, 17.313, 22.186], [-4.471, 10.247, 22.186], [-4.765, 13.156, 22.186], [-5.059, 16.066, 22.186], [-15.053, 15.235, 22.186], [-2.12, 11.909, 22.186], [-2.414, 14.819, 22.186], [-12.995, 19.807, 22.186]]}, "structure_relaxed_by_DFT": {"cell_angstrom": [[4.409, 6.235, 0.0], [-13.227, 6.235, 0.0], [0.0, 0.0, 27.686]], "elements": ["K", "K", "K", "K", "Cl", "Cl", "Cl", "Cl", "K", "K", "K", "K", "Cl", "Cl", "Cl", "Cl", "K", "K", "K", "K", "Cl", "Cl", "Cl", "Cl", "K", "K", "K", "K", "Cl", "Cl", "Cl", "Cl", "Ti", "Ti", "Ti", "Ti", "Ti", "Ti", "Ti", "Ti", "Ti", "Ti", "Ti", "Ti", "Ti", "Ti", "Ti", "Ti", "Ti", "Ti", "Ti", "Ti", "Ti", "Ti", "Ti", "Ti", "Ti", "Ti", "Ti", "Ti", "Ti", "Ti", "Ti", "Ti", "Ti", "Ti", "Ti", "Ti", "Ti", "Ti", "Ti", "Ti", "Ti", "Ti", "Ti", "Ti", "Ti", "Ti", "Ti", "Ti", "Ti", "Ti", "Ti", "Ti", "Ti", "Ti", "Ti", "Ti", "Ti", "Ti", "Ti", "Ti"], "positions_angstrom": [[-6.615, 9.35, 5.544], [-2.206, 9.35, 5.544], [-11.024, 9.35, 5.544], [-2.206, 3.114, 5.544], [-6.611, 6.231, 5.5], [-2.202, 6.231, 5.5], [-11.02, 6.231, 5.5], [2.207, 6.231, 5.5], [-8.818, 6.235, 7.645], [-4.409, 6.235, 7.645], [0.0, 0.0, 7.645], [0.0, 6.235, 7.645], [-8.818, 9.353, 7.645], [-4.409, 9.353, 7.645], [0.0, 3.118, 7.645], [-4.409, 3.118, 7.645], [-6.605, 9.316, 9.836], [-6.675, 3.059, 9.962], [2.181, 3.125, 9.915], [-2.206, 3.098, 9.97], [-6.67, 6.204, 9.879], [-2.216, 6.197, 9.867], [-11.008, 6.22, 9.892], [2.254, 6.213, 9.896], [-8.824, 6.011, 12.075], [-4.432, 6.07, 12.011], [-13.176, 6.383, 12.066], [-0.006, 6.232, 12.022], [-9.541, 9.779, 13.204], [-4.675, 9.111, 12.194], [0.105, 3.203, 12.216], [-4.488, 3.026, 12.19], [-13.388, 15.457, 14.688], [-13.696, 18.343, 15.429], [-10.781, 14.15, 15.284], [-11.031, 17.038, 15.301], [-11.265, 20.035, 15.292], [-8.184, 12.921, 15.412], [-8.55, 15.768, 14.735], [-8.726, 18.738, 15.421], [-5.444, 11.642, 15.341], [-5.815, 14.519, 15.183], [-6.051, 17.462, 15.193], [-2.723, 10.415, 15.305], [-2.996, 13.359, 15.334], [-3.295, 16.246, 15.1], [-0.676, 15.124, 14.67], [-12.489, 14.164, 17.41], [-12.743, 16.858, 17.421], [-9.939, 12.771, 17.491], [-9.984, 15.696, 17.403], [-10.522, 18.607, 17.497], [-7.192, 11.555, 17.466], [-7.474, 14.566, 17.391], [-7.753, 17.258, 17.394], [-4.501, 10.227, 17.407], [-4.828, 13.277, 17.433], [-5.004, 16.123, 17.344], [-14.981, 15.307, 17.422], [-2.252, 11.966, 17.523], [-2.359, 14.95, 17.373], [-13.075, 20.008, 17.39], [-13.402, 15.369, 19.84], [-13.696, 18.279, 19.84], [-10.756, 14.122, 19.84], [-11.05, 17.032, 19.84], [-11.344, 19.942, 19.84], [-8.111, 12.875, 19.84], [-8.405, 15.785, 19.84], [-8.699, 18.695, 19.84], [-5.466, 11.628, 19.84], [-5.76, 14.538, 19.84], [-6.054, 17.448, 19.84], [-2.82, 10.381, 19.84], [-3.114, 13.291, 19.84], [-3.408, 16.201, 19.84], [-0.763, 14.954, 19.84], [-12.422, 13.984, 22.154], [-12.716, 16.893, 22.154], [-9.777, 12.736, 22.154], [-10.071, 15.646, 22.154], [-10.365, 18.556, 22.154], [-7.131, 11.49, 22.154], [-7.425, 14.399, 22.154], [-7.719, 17.309, 22.154], [-4.486, 10.242, 22.154], [-4.78, 13.152, 22.154], [-5.074, 16.062, 22.154], [-15.068, 15.231, 22.154], [-2.135, 11.905, 22.154], [-2.429, 14.815, 22.154], [-13.01, 19.803, 22.154]]}, "notes_on_the_results": {"warnings": ["The ceramic's top, from which the height is taken, is at its highest Cl, and 1.14 Å above the bare face's. Of the atoms in its outer 1 Å, 4 of 4 Cl have risen by 0.13 to 1.21 Å and 1 of 4 K has risen by 0.12 Å. The rest have kept their heights within 0.1 Å."]}, "run_times": ["search of a film's placings with PET-MAD (92 atoms): 62 s on 16 vCPUs (AMD EPYC).", "r²SCAN+rVV10 relaxation of a slab, 5 runs (32 to 92 atoms): 20 to 365 s each on 16 vCPUs (AMD EPYC).", "r²SCAN+rVV10 levels of a slab (92 atoms): 133 s on 16 vCPUs (AMD EPYC)."]}